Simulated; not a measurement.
{"formula": "Cu4AuGe", "space_group": "Imma", "property": "Bader charges", "method": {"name": "r²SCAN, with Bader's analysis of the density", "program": "our DFT code", "known_error": "In our tests on over 100 crystals, our DFT code's and VASP's mean charges of an element differed by 0.01 e in the median, and by about 0.3 e at most, in perchlorates, where our DFT code's match a calculation with all the electrons."}, "notes": ["Sites are numbered by element in the order of the structure's list, and are given only where an element's atoms differ by 0.05 e or more.", "A Bader charge is not an oxidation state: in a salt it's usually smaller, and in an alloy it also counts how the atoms share the space.", "Our own script averages the atoms' charges, and gives any maximum of the density on a bond between two like atoms of a non-metal or metalloid to those atoms.", "Electrons between the atoms, as in an electride, count as an atom's unless the density has a maximum there.", "The values leave out spin–orbit coupling."], "structure": {"cell": {"a": 4.385, "b": 15.903, "c": 4.606}, "sites": [["Cu", "8h", 0, 0.0836, 0.449], ["Cu", "8h", 0, 0.1594, 0.9367], ["Au", "4e", 0, 0.25, 0.4505], ["Ge", "4a", 0, 0, 0]], "relaxed_in": "r²SCAN", "starting_structure": "a calculated one from the Alexandria database"}, "values": {"mean_charges_e": {"Cu": 0.13, "Au": -0.49, "Ge": -0.02}, "charges_of_unlike_sites_e": {"Cu1": 0.07, "Cu2": 0.19}, "mean_basin_volumes_Å3": {"Cu": 11.7, "Au": 18.4, "Ge": 15.2}}, "ground_state": {"method": "r²SCAN", "program": "our DFT code", "energy_above_hull_meV_per_atom": 72, "magnetic_order": "none"}, "run_times": {"this_property": ["Our DFT code, r²SCAN single point with Bader charges (12 atoms, 576 k-points): 23 s on 16 vCPUs (Intel Xeon)."]}}